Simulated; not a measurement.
{"formula": "LaBiO3", "space_group": "R3c", "property": "piezoelectric response", "method": {"name": "r²SCAN, from the Berry phases and stresses of strained cells, the Born charges and the vibrations at Γ, at 0 K", "program": "dft", "known_error": "In our tests of r²SCAN on three crystals like wurtzite, d₃₃ was 2 to 20% from the measured one, and a soft crystal's coefficients, or those whose electrons' and atoms' parts largely cancel, can be much further off."}, "notes": ["The coefficients are the independent ones of one domain, in Voigt's notation, with x along a and y in the plane of a and b. e is for a held strain, and d for a free crystal.", "The values leave out spin–orbit coupling.", "The remaining notes are on the crystal's structure and ground state.", "With spin–orbit coupling a gap in r²SCAN is usually too narrow, so it needn't be nearer the real one than the gap without."], "values": {"largest_longitudinal_e_C_per_m2": 2.54, "largest_longitudinal_d_pC_per_N": 84.4, "largest_shear_d_pC_per_N": 157, "size_of_hydrostatic_d_pC_per_N": 21.7, "largest_longitudinal_g_mV_m_per_N": 186, "largest_thickness_coupling_k2_percent": 31.2, "largest_shear_thickness_coupling_k2_percent": 53.8, "largest_clamped_film_e31f_C_per_m2": 3.03, "largest_harvesting_figure_GPa": 30.7, "e_C_per_m2": {"e15": -1.0, "e22": -1.45, "e31": -2.13, "e33": -0.29}, "d_pC_per_N": {"d15": -92.0, "d22": -63.7, "d31": -13.1, "d33": 4.5}, "elastic_constants_GPa": {"C11": 100, "C12": 69.4, "C13": 19.3, "C33": 47.8, "C44": 18.8, "C14": 5.7}}, "structure": {"cell": {"a": 6.343, "c": 14.748}, "sites": [["La", "6a", 0, 0, 0], ["Bi", "6a", 0, 0, 0.2247], ["O", "18b", 0.0137, 0.27, 0.1279]], "relaxed_in": "r²SCAN", "starting_structure": "a calculated one from the Materials Project"}, "ground_state": {"method": "r²SCAN", "program": "dft", "energy_above_hull_meV_per_atom": 83, "magnetic_order": "none"}, "notes_on_the_results": {"notes": ["The longitudinal e is largest in size along (x, y, z) = (0.00, 0.89, 0.45), at −2.54 C/m². Of that, +0.16 comes from the electrons with the atoms held, and −2.70 from the atoms' shifts.", "A plate's most nearly longitudinal thickness vibration has a coupling k² of up to 31.2%, with the plate's normal along (x, y, z) = (0.00, 0.75, 0.66). Along it, the static permittivity with the cell held is 22.8, and the stiffness against stretching is 62 GPa. A shear thickness vibration's k² is up to 53.8%, with the normal along (x, y, z) = (0.57, 0.82, 0.07). Its motion is along (x, y, z) = (0.70, −0.47, −0.53), with an e of 1.71 C/m² in size and a stiffness at zero field of 11.3 GPa. The static permittivity along that normal is 25.1.", "In a film that its substrate holds in the plane, the transverse coefficient e₃₁,f, which is the charge on its faces for a stretch in the plane, is up to 3.03 C/m² in size, with the film's normal along (x, y, z) = (0.00, −1.00, 0.07). With that normal, e₃₁,f is −3.03 C/m² for a stretch along (x, y, z) = (1.00, 0.00, 0.00), against −0.14 for one across that. Of the −3.03, +0.07 comes from the electrons with the atoms held, and −3.10 from the atoms' shifts. The harvesting figure e₃₁,f²/ε is up to 30.7 GPa, with the normal along (x, y, z) = (0.00, −0.99, 0.17), where e₃₁,f is 3.00 C/m² in size and the film's relative permittivity is 33.2.", "In size, the largest longitudinal d is 84.4 pC/N, along (x, y, z) = (0.00, 0.94, 0.35). The largest voltage coefficient g of a plate with electrodes on its faces, which is d over the free crystal's permittivity, both along its normal, is 186 mV m/N, along (x, y, z) = (0.00, 0.88, 0.47). The largest shear coefficient of any cut is 157 pC/N in size, with the field along a, and the shear in a plane that contains the field. The hydrostatic coefficient, which is the polarisation that an equal pressure on all sides gives, is 21.7 pC/N in size. For a field along the polar axis, in whichever sense gives the larger result, the least of the three principal strain coefficients is −4.5 pC/N.", "The remaining notes are on the crystal's structure and ground state.", "Without spin–orbit coupling, a wide gap in r²SCAN of an oxide of Bi is typically within about 10% of the measured edge of absorption."]}, "run_times": {"this_property": ["r²SCAN DFPT Γ-point phonons, permittivity and Born charges with their ground state (10 atoms, 4×4×4 k-mesh, further k-points of its own for the field's response): 52 s on 4 vCPUs (Intel Xeon 6975P-C).", "r²SCAN single point with Berry-phase polarisation, 5 runs (10 atoms, 4×4×4 k-mesh): 12 to 21 s each on 4 vCPUs (AMD EPYC), summing to 89 s.", "Together these used 9.4 vCPU-minutes."]}}